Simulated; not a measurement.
{"formula": "KCu3Te2", "space_group": "C2/m", "property": "point defect", "of": {"defect": "Cu on K's site"}, "method": {"name": "r²SCAN supercell at one k-point, searched from several starting structures in PBEsol, corrected for its size, and set against HSE06's band edges", "program": "VASP 6.6.1, with our DFT code for the band edges and the permittivity, and pydefect 0.10.1 for the correction", "known_error": "This sort of defect wasn't checked systematically, but donors' levels deeper than 0.1 eV were 0.4 eV from measured ones on average, and anion vacancies' 0.6 eV; formation energies were 0.5 eV off for Schottky and Frenkel pairs, nearly all in halides, and a like calculation of neutral oxygen vacancies was 0.8 eV off."}, "notes": ["The band edges are HSE06's, by our DFT code, 1.4 eV apart. Aligned by the mean electrostatic potential, HSE06's valence-band top lies 0.41 eV below r²SCAN's, and its conduction-band bottom 0.07 eV above r²SCAN's, whose gap is 0.88 eV with the supercell's settings. These values leave out spin–orbit coupling, which narrows the ground state's gap by 0.06 eV. Unless it is said below, a deep level stays put while those edges move, so its depth changes by that edge's shift.", "The remaining notes are on the crystal's structure and ground state.", "r²SCAN puts Cu's and Ag's filled d levels too high, so such a compound's gap is typically 0.6 to 1.1 eV too narrow, and can close."], "caution": "Some of these results are doubtful; see the notes after them.", "values": {"stable_charges": null, "transition_levels": null, "formation_energy_with_fermi_level_at_valence_band_top_eV": null, "formation_energy_with_fermi_level_in_mid_gap_eV": null}, "structure": {"cell": {"a": 16.455, "b": 4.233, "c": 8.694, "beta": 111.02}, "sites": [["K", "4i", 0.1312, 0, 0.0438], ["Cu", "4i", 0.0863, 0, 0.4147], ["Cu", "4i", 0.3004, 0, 0.5227], ["Cu", "4i", 0.4173, 0, 0.4094], ["Te", "4i", 0.2034, 0, 0.6993], ["Te", "4i", 0.4782, 0, 0.7513]], "relaxed_in": "r²SCAN", "starting_structure": "a measured one from the Crystallography Open Database"}, "ground_state": {"method": "r²SCAN", "program": "our DFT code", "energy_above_hull_meV_per_atom": 20, "magnetic_order": "none"}, "notes_on_the_results": {"notes": ["Charges from +2 to −2 were calculated, in a supercell of 48 atoms whose images lie 9.8 Å apart. There, at one mean-value k-point, away from Γ, VASP relaxed 18 defect structures with PBEsol, and then, with r²SCAN, the best at each charge that the defect held. A relaxation stops, often at its first step in the second functional, once it is predicted to gain under 4 meV more in the first or 8 meV in the second, and that gain is counted. One that runs out of steps may have up to 50 meV left. The size correction (after Kumagai and Oba) uses a static permittivity taken as 10 to 20 by axis. In our DFT code's perturbation theory with r²SCAN a polar vibration is too near zero in frequency to fix the permittivity, and that vibration is taken as real and very soft.", "The defect's levels aren't settled, since at a charge of −1 and −2 the whole cell rearranged. Started from the same rearrangement, the perfect supercell gains nothing that matters in PBEsol, so the rearrangement is the defect's own, and reaches too far for this cell.", "The study goes on without counting those runs of the defect, so none of the numbers below is settled. That leaves no calculated state at a charge of −2, though one there may be stable. It may lie far lower, so any formation energy below may be far too high, and any charge beyond those that were calculated is a guess. The states that are counted give no level in the gap.", "At a charge of 0, it has 6 Cu at 2.49 to 2.98 Å and 3 Te at 2.61 to 2.70 Å, where K had 7 Te at 3.54 to 3.63 Å, 7 Cu at 3.56 to 4.30 Å and 3 K at 4.11 to 4.23 Å (of which 3 K are now 4.68 to 5.28 Å away, 4 Cu are now 4.38 to 6.88 Å away and 4 Te are now 4.18 to 5.90 Å away), and lies 3.2 Å off the site.", "Formation energy, not settled: 0.14 eV with the Fermi level in mid-gap (0.14 eV at the valence-band top and 0.14 eV at the conduction-band bottom), under the conditions of growth that favour the defect most, with chemical potentials, counted from the elements at 0 K, of 0.00 eV for Cu and −2.07 eV for K, in equilibrium with elemental Cu, solid KCu₂Te₂ (structure by analogy) and solid Cu₇Te₄ from OQMD. Under the conditions that favour it least, it costs 0.24 eV more. These energies put the crystal 20 meV per atom above its competing phases of other formulas, which is within the functional's error, so it is taken as level with them, which narrows the chemical potentials' range or fixes them.", "At a charge of −1 and −2 at least one starting structure didn't settle, or rearranged the whole cell, and is left out. Where Cu has a partly filled d or f shell, its levels are less sure, since r²SCAN misplaces such a shell.", "These further numbers aren't settled. States at a charge of −1 and −2 aren't counted, since the whole cell rearranged. If they are counted, then by r²SCAN's own states, at 0, −1 and −2, (0/−1) lies 0.46 eV below the conduction-band bottom, and (−1/−2) lies 0.19 eV below the conduction-band bottom. In PBEsol the perfect supercell rearranges too, and falls by 0.26 eV, so a rearranged cell's energy may include a gain that isn't the defect's.", "At a charge of 0 it has moved so far that it is really an interstitial beside a vacancy. An electron that might trap itself beside it wasn't sought. Only the nearest neighbours are listed, so longer bonds may be left out.", "The test by which the rearrangement is called the defect's own counts from a perfect supercell that had already rearranged with no defect. By PBEsol, that cell's atoms had moved by 0.28 Å in the root mean square, and it had fallen by 0.26 eV (5 meV per atom). So at the search's rough settings the crystal itself isn't stable, and the rearrangement may not be the defect's own."]}, "run_times": {"this_property": ["Our DFT code, r²SCAN single point (12 atoms, 36 k-points): 8 s on 4 vCPUs (Intel Xeon 6975P-C).", "Our DFT code, HSE06 single point with band energies (12 atoms, 60 k-points, bands at 3 k-points): 1.7 min on 16 vCPUs (AMD EPYC 9R45).", "Our DFT code, HSE06 single point (12 atoms, 60 k-points): 71 s on 16 vCPUs (AMD EPYC 9R45).", "Our DFT code, r²SCAN single point with band energies (12 atoms, 80 k-points, bands at 4 k-points): 5 s on 16 vCPUs (Intel Xeon).", "Our DFT code, r²SCAN DFPT Γ-point phonons, permittivity and Born charges with their ground state (12 atoms, 96 k-points, further k-points of its own for the field's response): 2.1 min on 16 vCPUs (Intel Xeon).", "pydefect, finite-size charge corrections, 19 runs: 2 to 3 s each on 4 vCPUs, summing to 51 s.", "Its runs, timed or not, include those on the perfect crystal, and any on an element, but not those behind its hull of competing phases."]}}